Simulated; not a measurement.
{"formula": "Y2NbMnSi2", "space_group": "P-4m2", "property": "plasma frequency and Fermi velocity", "method": {"name": "r²SCAN", "program": "The DFT code and BoltzTraP2 26.3.1", "known_error": "In our tests on 28 metals, its plasma frequencies missed the measured ones by 13% in the median and were mostly too high, most of all in the magnets Fe and FeSn, at 1.7 and 2.6 times the measured."}, "notes": ["BoltzTraP2 interpolated the bands from 168 irreducible k-points. The sums over the Fermi surface are at 300 K, without spin–orbit coupling. The plasma frequency is Drude's, unscreened. All electrons are taken to have one mean free path λ, which isn't calculated. Correlations that make electrons heavier are left out.", "These are the figures of the magnetic order that is given, and can change much with that order.", "The remaining notes are on the crystal's structure and ground state.", "r²SCAN can give a metal moments that are too large, or that the real one lacks, and can choose the wrong order."], "structure": {"cell": {"a": 3.992, "c": 7.547}, "sites": [["Y", "2g", 0, 0.5, 0.3462], ["Nb", "1a", 0, 0, 0], ["Mn", "1b", 0.5, 0.5, 0], ["Si", "2g", 0, 0.5, 0.7699]], "relaxed_in": "r²SCAN", "starting_structure": "a calculated one from the Open Quantum Materials Database"}, "values": {"plasma_frequency_eV": 2.2, "rms_fermi_velocity_1e5_m_per_s": 2.82, "resistivity_times_mean_free_path_1e-16_ohm_m2": 30.4, "lowest_plasma_frequency_eV": 2.14, "highest_plasma_frequency_eV": 2.32, "resistivity_times_mean_free_path_along_best_axis_1e-16_ohm_m2": 29.9, "resistivity_times_mean_free_path_along_worst_axis_1e-16_ohm_m2": 30.7, "spin_polarisation_of_current_percent": 22}, "ground_state": {"method": "r²SCAN", "program": "dft", "energy_above_hull_meV_per_atom": 58, "magnetic_order": "ferromagnetic"}, "notes_on_the_results": {"notes": ["The plasma frequency is 2.14 eV in the ab plane and 2.32 along c, with a root mean square of 2.20.", "The resistivity times λ is 30.7 × 10⁻¹⁶ Ω m² in the ab plane and 29.9 along c, with a harmonic mean of 30.4.", "The mean plasma frequency is 1.72 eV for the majority spin and 1.38 eV for the minority spin, which add in squares. In these sums the two spins have 0.28 and 0.19 states per eV and atom, with root-mean-square velocities of 2.84 and 2.79 × 10⁵ m/s. With one relaxation time, the current's spin polarisation is 22%, in favour of the majority spin."]}, "run_times": {"this_property": ["r²SCAN single point with band energies, 3 runs (6 atoms, 810 k-points, spin-polarised): from 12 s (bands at 72 k-points) to 24 s (bands at 320 k-points) on 16 vCPUs, summing to 49 s.", "BoltzTraP2, band interpolation and Boltzmann transport, 2 runs (6 atoms, 10 bands): 7 s (72 irreducible k-points) and 7 s (168 irreducible k-points) on 4 vCPUs (Intel Xeon).", "Together these used 14 vCPU-minutes."]}}